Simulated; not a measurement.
{"material": "amorphous SiO₂/largely crystalline HfO₂ with an oxide layer of 50% Ge and 50% Y", "family": "dipole layers between amorphous silica and largely crystalline hafnia", "design": {"dopant": "Y", "codopant": "Ge", "share": 50}, "added_cations_1e14_per_cm2": {"Ge": 3.63, "Y": 3.63}, "method": "Learned potentials made this structure. NEP89 quenched the two films, and PET-MAD relaxed them, and then, with every mass set to 25 u, melted the middle of the stack at 5000 K, held it at 3200 K for 4.5 ps, cooled it to 1400 K in 9 ps and then to 100 K, and relaxed it. r²SCAN at 500 eV (PAW, Γ point, dipole correction) then relaxed it for up to 12 steps, towards 0.12 eV/Å. Atoms tagged 0 stayed where the potentials put them, and those tagged 2 moved as one body. The undoped stacks' and crystalline oxides' values were calculated beforehand in the DFT code, with the same PAW files. A threshold shift is the vacuum step of a blank, which is the same stack with a layer of HfO₂, less this stack's.", "check_against_measurements": "This method missed its check: for six elements, differences between mean shifts were 0.32 V off, where 0.25 was allowed and predicting no change gives 0.44. That supports a large change's direction, and not its size. The other quantities are unchecked. No measured shift was compared for Ge. Measured with Y alone, in other stacks: −0.14 V for 0.1 nm of its oxide, and −0.22 V for 0.7 nm (Zheng et al., IEEE Transactions on Electron Devices, 2022).", "limits": "There is no silicon channel, gate metal or fixed charge, and the layer was put at the interface by hand. The potentials have no explicit long-range electrostatics. PET-MAD's energies favour large dipoles more than r²SCAN's do, so it probably exaggerates differences between layers. The slab's free faces can set its gap. The melt's height is fixed by an assumed volume for each oxide, which the added thickness mostly repeats.", "note": "This is one small glass. Its step scatters from glass to glass by 0.6 to 1.2 V, depending on the layer, so only the mean of many is a prediction. A state's shares are as the DFT code divides it among the atoms, and another division would give other shares.", "zero_of_the_shifts": "The blank only adds HfO₂ to HfO₂, which should shift nothing, yet its vacuum step lies 0.26 ± 0.05 V from that of the stack with no layer, for an unknown cause. So the zero of these shifts is unsure by about that much, and those from the blank were mostly more negative than the measured ones. This layer's mean shift is negative from the blank and positive from the stack with no layer, so the calculation doesn't show which way it moves a threshold.", "threshold_shift_of_all_cells_V": {"mean": -0.162, "standard_error": 0.073, "cells": 127, "mean_from_the_stack_with_no_layer": 0.098}, "r2SCAN": {"vacuum_step_hafnia_less_silica_eV": -1.855, "slab_gap_eV": 4.104, "highest_filled_state_shares": {"O": 0.95, "Si": 0.03, "Hf": 0.0, "Ge": 0.0, "Y": 0.01}, "lowest_empty_state_shares": {"O": 0.61, "Si": 0.04, "Hf": 0.11, "Ge": 0.22, "Y": 0.02}, "threshold_shift_V": 0.441, "largest_force_left_eV_per_angstrom": 0.075, "dopants": {"Ge": {"effective_coordination_number": 3.91, "oxygen_bond_angstrom": 1.763, "share_of_its_oxygens_on_Si": 0.47, "share_of_its_oxygens_on_Hf": 0.47}, "Y": {"effective_coordination_number": 5.03, "oxygen_bond_angstrom": 2.218, "share_of_its_oxygens_on_Si": 0.4, "share_of_its_oxygens_on_Hf": 0.55}}, "Si_O_Si_bridges": 41, "oxygens_on_one_Si": 14, "O_O_bonds": 0}, "structure_from_the_learned_potentials": {"cell_angstrom": [10.5, 10.5, 29.0], "elements": "O O O O O Si Si O Si Si Si O Si Si O O O Si O Si Si O O Si Si Si O O O O O Si O O O O O O O O Si O O O Si O O O O O O O O Si O O O Si Si O Si Si Si O Si O Si O O O O O Hf O O O Hf O Hf O O O O O O O Hf O O O Hf Hf O O O O Hf O O O O O O Hf Hf O Hf O Hf O O Hf O O Hf Hf O O Hf O Hf O Hf O Hf O Hf O O Hf O Hf O O Hf O O O O O O O Hf Hf Ge O O O O O O O O Y O Ge O O Ge Y Y Y Ge O O O", "tags": "1010110000001111001011010011000100110011101000010101110010110100101101102112222212121122122122212121111111122221112221122112111222121212212112111111111111111111111111", "positions_angstrom": [[9.476, 7.415, 10.138], [6.463, 9.793, 5.222], [8.384, 6.05, 12.203], [7.145, 3.904, 5.603], [9.626, 7.895, 13.711], [9.351, 0.769, 8.994], [5.062, 9.721, 6.061], [4.737, 3.018, 6.146], [2.286, 0.317, 6.14], [1.471, 7.931, 7.409], [6.609, 5.971, 8.496], [3.157, 4.156, 7.876], [1.878, 1.828, 14.169], [8.616, 6.158, 10.566], [1.217, 8.205, 8.969], [1.037, 8.468, 11.481], [5.326, 6.929, 8.121], [5.747, 4.28, 6.338], [1.985, 1.03, 15.559], [3.699, 2.698, 7.336], [0.18, 8.581, 10.157], [4.765, 6.882, 14.226], [3.79, 0.089, 5.504], [6.063, 6.083, 14.86], [8.681, 3.822, 6.171], [6.807, 9.943, 8.49], [9.941, 10.004, 9.822], [4.692, 7.864, 11.403], [4.597, 8.189, 5.951], [6.177, 4.528, 7.889], [0.676, 4.201, 8.515], [4.323, 2.597, 10.076], [8.748, 3.639, 7.791], [8.982, 10.395, 5.283], [3.252, 1.337, 13.396], [7.05, 6.044, 10.059], [1.889, 9.407, 6.852], [8.011, 6.479, 7.775], [9.757, 2.179, 9.72], [7.719, 0.741, 8.928], [2.204, 4.408, 9.179], [4.516, 2.015, 8.555], [4.253, 1.27, 10.995], [9.978, 0.842, 7.5], [9.97, 1.032, 5.884], [5.452, 10.163, 7.6], [8.366, 7.775, 5.46], [5.541, 3.494, 10.633], [2.732, 6.909, 7.157], [2.806, 3.252, 10.186], [0.962, 0.732, 5.276], [3.957, 4.139, 13.955], [6.43, 4.592, 14.143], [2.54, 4.801, 14.385], [9.45, 2.54, 5.524], [2.49, 1.681, 7.014], [7.288, 8.382, 12.236], [7.912, 9.303, 5.801], [5.89, 8.901, 11.479], [6.397, 9.298, 9.94], [9.066, 6.73, 6.515], [8.168, 7.411, 13.171], [4.341, 6.862, 6.812], [4.889, 5.607, 5.907], [4.613, 1.046, 12.528], [9.337, 5.275, 5.833], [9.758, 3.656, 9.048], [5.38, 10.126, 12.498], [0.046, 7.358, 6.845], [2.292, 5.791, 9.929], [9.151, 4.64, 10.242], [7.828, 9.237, 7.435], [9.551, 9.265, 22.237], [1.221, 4.01, 17.89], [6.798, 6.078, 19.32], [0.164, 0.515, 21.958], [6.883, 7.515, 23.328], [5.732, 2.265, 23.768], [4.292, 2.263, 22.248], [2.923, 9.257, 23.71], [9.479, 7.531, 18.181], [0.479, 5.766, 23.774], [1.541, 6.001, 19.381], [5.732, 5.768, 23.768], [4.019, 2.16, 19.96], [1.244, 0.343, 18.003], [6.884, 4.016, 23.334], [2.922, 5.76, 23.722], [4.066, 9.383, 20.04], [0.165, 4.013, 21.961], [9.549, 2.266, 22.24], [5.172, 5.53, 18.302], [2.886, 0.514, 21.763], [5.412, 4.013, 21.952], [2.923, 2.256, 23.727], [8.996, 2.121, 19.895], [9.55, 5.766, 22.236], [5.277, 2.398, 16.018], [0.48, 2.263, 23.778], [9.376, 5.792, 20.115], [6.214, 3.691, 18.493], [8.448, 0.08, 14.083], [1.665, 3.424, 14.542], [4.942, 2.284, 18.04], [2.35, 9.876, 16.51], [9.115, 0.169, 18.021], [2.847, 7.61, 19.596], [5.413, 7.512, 21.942], [4.295, 5.761, 22.247], [2.889, 7.501, 21.762], [8.171, 2.269, 23.706], [8.148, 7.445, 19.692], [3.796, 0.31, 17.801], [3.988, 5.695, 20.088], [1.632, 7.511, 23.347], [1.63, 4.01, 23.353], [8.14, 4.015, 21.749], [10.293, 9.184, 16.128], [8.511, 10.264, 16.028], [8.139, 0.519, 21.748], [6.88, 0.516, 23.331], [1.823, 8.246, 17.762], [2.591, 0.542, 19.688], [8.171, 9.266, 23.698], [2.452, 4.061, 19.542], [9.294, 9.28, 20.16], [7.923, 0.357, 19.655], [2.887, 4.003, 21.769], [0.481, 9.263, 23.775], [4.296, 9.262, 22.24], [1.451, 2.251, 19.756], [1.632, 0.511, 23.349], [6.274, 0.875, 18.666], [0.168, 7.516, 21.953], [0.046, 5.657, 17.916], [5.732, 9.265, 23.761], [8.172, 5.769, 23.7], [1.485, 9.242, 20.047], [8.142, 7.513, 21.746], [6.789, 9.534, 16.636], [3.779, 4.01, 18.033], [5.41, 0.515, 21.946], [0.12, 9.19, 18.539], [5.372, 9.359, 18.041], [9.362, 1.588, 13.983], [9.36, 1.69, 15.824], [0.523, 1.367, 13.411], [8.594, 2.772, 13.029], [0.073, 6.27, 15.977], [6.845, 9.002, 19.406], [2.1, 5.874, 13.295], [2.823, 5.728, 15.778], [7.369, 6.958, 14.501], [7.153, 3.836, 11.985], [9.202, 4.221, 17.818], [0.18, 7.742, 15.111], [1.914, 8.299, 14.862], [5.798, 5.827, 16.406], [3.424, 7.32, 15.293], [2.687, 7.067, 11.547], [10.406, 2.285, 17.92], [7.985, 4.122, 19.567], [5.29, 3.22, 14.531], [5.7, 2.17, 13.153], [4.045, 8.77, 16.117], [4.482, 7.495, 18.301]]}, "structure_after_r2SCAN": {"cell_angstrom": [10.5, 10.5, 29.0], "elements": "O O O O O Si Si O Si Si Si O Si Si O O O Si O Si Si O O Si Si Si O O O O O Si O O O O O O O O Si O O O Si O O O O O O O O Si O O O Si Si O Si Si Si O Si O Si O O O O O Hf O O O Hf O Hf O O O O O O O Hf O O O Hf Hf O O O O Hf O O O O O O Hf Hf O Hf O Hf O O Hf O O Hf Hf O O Hf O Hf O Hf O Hf O Hf O O Hf O Hf O O Hf O O O O O O O Hf Hf Ge O O O O O O O O Y O Ge O O Ge Y Y Y Ge O O O", "tags": "1010110000001111001011010011000100110011101000010101110010110100101101102112222212121122122122212121111111122221112221122112111222121212212112111111111111111111111111", "positions_angstrom": [[9.469, 7.36, 10.182], [6.463, 9.793, 5.222], [8.325, 5.889, 12.173], [7.145, 3.904, 5.603], [9.528, 7.721, 13.596], [9.351, 0.741, 8.991], [5.062, 9.721, 6.061], [4.737, 3.018, 6.146], [2.286, 0.317, 6.14], [1.471, 7.931, 7.409], [6.609, 5.971, 8.496], [3.157, 4.156, 7.876], [1.76, 1.616, 14.018], [8.609, 6.087, 10.551], [1.199, 8.178, 8.972], [1.02, 8.444, 11.485], [5.326, 6.929, 8.121], [5.747, 4.28, 6.338], [1.785, 0.798, 15.401], [3.699, 2.698, 7.336], [0.159, 8.544, 10.162], [4.66, 6.701, 14.075], [3.79, 0.089, 5.504], [5.95, 5.904, 14.729], [8.681, 3.822, 6.171], [6.807, 9.943, 8.49], [9.908, 9.956, 9.804], [4.656, 7.729, 11.263], [4.597, 8.189, 5.951], [6.177, 4.528, 7.889], [0.676, 4.201, 8.515], [4.253, 2.541, 10.074], [8.748, 3.639, 7.791], [8.982, 10.395, 5.283], [3.165, 1.14, 13.304], [7.044, 6.004, 10.05], [1.889, 9.407, 6.852], [8.011, 6.479, 7.775], [9.778, 2.147, 9.709], [7.714, 0.739, 8.936], [2.194, 4.376, 9.17], [4.516, 2.015, 8.555], [4.183, 1.165, 10.918], [9.978, 0.842, 7.5], [9.97, 1.032, 5.884], [5.452, 10.163, 7.6], [8.366, 7.775, 5.46], [5.438, 3.462, 10.645], [2.732, 6.909, 7.157], [2.734, 3.181, 10.16], [0.962, 0.732, 5.276], [3.824, 3.978, 13.698], [6.302, 4.424, 14.017], [2.411, 4.595, 14.215], [9.45, 2.54, 5.524], [2.49, 1.681, 7.014], [7.197, 8.209, 12.167], [7.912, 9.303, 5.801], [5.838, 8.773, 11.393], [6.404, 9.25, 9.91], [9.066, 6.73, 6.515], [8.063, 7.243, 13.1], [4.341, 6.862, 6.812], [4.889, 5.607, 5.907], [4.534, 0.882, 12.441], [9.337, 5.275, 5.833], [9.771, 3.619, 9.032], [5.297, 9.967, 12.417], [0.046, 7.358, 6.845], [2.294, 5.754, 9.918], [9.153, 4.586, 10.218], [7.828, 9.237, 7.435], [9.272, 8.928, 22.006], [0.977, 3.694, 17.68], [6.536, 5.734, 19.161], [-0.115, 0.178, 21.727], [6.604, 7.178, 23.097], [5.452, 1.928, 23.536], [4.013, 1.926, 22.017], [2.644, 8.92, 23.479], [9.231, 7.21, 17.941], [0.2, 5.428, 23.542], [1.289, 5.69, 19.171], [5.453, 5.431, 23.536], [3.762, 1.85, 19.751], [1.0, 0.026, 17.804], [6.604, 3.679, 23.102], [2.643, 5.423, 23.49], [3.811, 9.066, 19.816], [-0.114, 3.676, 21.73], [9.269, 1.928, 22.009], [4.926, 5.218, 18.108], [2.607, 0.176, 21.531], [5.133, 3.676, 21.72], [2.644, 1.919, 23.495], [8.743, 1.781, 19.672], [9.271, 5.428, 22.005], [5.015, 2.215, 15.824], [0.2, 1.926, 23.546], [9.132, 5.457, 19.868], [5.967, 3.377, 18.26], [8.363, -0.173, 13.848], [1.571, 3.209, 14.402], [4.683, 1.983, 17.827], [2.111, 9.613, 16.311], [8.878, -0.157, 17.792], [2.61, 7.3, 19.359], [5.134, 7.174, 21.711], [4.015, 5.424, 22.016], [2.61, 7.164, 21.531], [7.891, 1.932, 23.474], [7.893, 7.11, 19.458], [3.55, 0.032, 17.6], [3.725, 5.372, 19.866], [1.352, 7.174, 23.116], [1.351, 3.673, 23.122], [7.86, 3.678, 21.517], [10.173, 8.905, 15.964], [8.341, 9.957, 15.785], [7.86, 0.182, 21.517], [6.601, 0.179, 23.1], [1.621, 7.945, 17.558], [2.344, 0.223, 19.471], [7.891, 8.929, 23.467], [2.2, 3.745, 19.328], [9.036, 8.941, 19.932], [7.673, 0.02, 19.414], [2.608, 3.666, 21.538], [0.201, 8.926, 23.543], [4.017, 8.924, 22.008], [1.202, 1.932, 19.543], [1.353, 0.174, 23.118], [6.008, 0.557, 18.471], [-0.112, 7.179, 21.722], [-0.205, 5.333, 17.726], [5.453, 8.928, 23.53], [7.892, 5.432, 23.469], [1.229, 8.92, 19.836], [7.862, 7.176, 21.515], [6.586, 9.304, 16.386], [3.526, 3.7, 17.824], [5.131, 0.178, 21.715], [-0.121, 8.864, 18.323], [5.143, 9.077, 17.778], [9.261, 1.346, 13.808], [9.197, 1.389, 15.64], [0.422, 1.175, 13.221], [8.51, 2.584, 12.914], [-0.051, 5.972, 15.787], [6.62, 8.658, 19.112], [1.93, 5.716, 13.193], [2.744, 5.472, 15.633], [7.268, 6.79, 14.433], [7.113, 3.717, 11.904], [8.957, 3.898, 17.588], [0.087, 7.454, 14.957], [1.794, 8.037, 14.698], [5.654, 5.62, 16.26], [3.307, 7.074, 15.156], [2.646, 7.015, 11.529], [10.172, 1.965, 17.717], [7.735, 3.781, 19.33], [5.124, 3.066, 14.358], [5.626, 1.989, 13.053], [3.874, 8.545, 15.966], [4.257, 7.186, 18.094]]}, "run_times": ["melt and quench of 2 cells with the learned potential PET-MAD, 64 runs (166 atoms): 2,985 to 5,822 s each on 4 vCPUs (AMD EPYC, Intel Xeon).", "r²SCAN relaxation, 128 runs (166 atoms): 103 to 894 s each on 16 vCPUs (AMD EPYC, Intel Xeon).", "HSE06 single point, 4 runs (166 atoms): 470 to 863 s each on 16 vCPUs (AMD EPYC, Intel Xeon)."]}